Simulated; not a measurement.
{"series": "Core levels of the products of the adsorption of pyridine on metals with adsorbed O", "what_changes": "the metal, with its usual cover of O", "about": "These values are gathered from the members' own records, and the series may have further members that aren't given here. A pair of members is compared in the methods that have both. The methods disagree on it if two put it in opposite orders, each by more than any stated margin, and it's otherwise too close to tell if one is within that margin. Signs are counted likewise. A percentage is null where the mean size is within the margin. Agreement between methods doesn't show that they're right.", "quantities": [{"quantity": "N 1s binding energy from the Fermi level, in eV", "methods_and_checks": ["Plane-wave PAW DFT in VASP 6.6.1, as the difference of total energies with and without a core hole, corrected on a surface for the hole's periodic images. Each functional takes the same structure, which r²SCAN+rVV10 in our DFT code relaxed, mostly from a learned potential's proposal. Each element's binding energies are tied to one measured line, so the functionals' agreement on their size shows little, and it's their changes between members that test them. The runs have a frozen core, and on our test molecules r²SCAN's 2p shifts of Al, Si, P and S were on average 6 to 7% larger than all-electron PySCF's, by up to 0.6 eV, and some metals' were off by as large a share or more. A small shift whose initial- and final-state parts nearly cancel can be off by a larger one. A member with unlike atoms of an element gives the sort that its note names. Unless the quantity names an element, that atom can be of another element from one member to the next, as the one that binds comes first. Outside metals each face has its own zero, its vacuum level, so a change of binding energy between faces includes that of their potentials, and spectra wouldn't show it as it stands. Members can differ in their site and coverage, and their own records have the known errors."], "members": [{"member": "Ir(111), with a quarter layer of O in fcc hollows (2×2)", "note": "1s of N in C5H4N, bonded to 2 C, and to Ir of the surface; its sort is unchecked against measurements", "r²SCAN": 398.83, "RPBE": 398.85, "PBEsol": 399.0}, {"member": "Pt(111), with a quarter layer of O in fcc hollows (2×2)", "note": "1s of N in C5H4N, bonded to 2 C, and to Pt of the surface; its sort is unchecked against measurements", "r²SCAN": 398.7, "RPBE": 398.7, "PBEsol": 398.83}], "agreement": {"margin": 0.1, "all methods": {"on_each_member's_sign": {"agree": 2, "disagree": 0}, "on_each_pair's_order": {"agree": 1, "disagree": 0}}, "RPBE against r²SCAN": {"on_each_member's_sign": {"agree": 2, "disagree": 0}, "on_each_pair's_order": {"agree": 1, "disagree": 0}, "mean_difference": 0.01, "mean_absolute_difference_as_percent_of_the_mean_size": 0.0, "mean_absolute_difference_in_changes_between_members_as_percent_of_their_mean_size": 15.4}, "PBEsol against r²SCAN": {"on_each_member's_sign": {"agree": 2, "disagree": 0}, "on_each_pair's_order": {"agree": 1, "disagree": 0}, "mean_difference": 0.15, "mean_absolute_difference_as_percent_of_the_mean_size": 0.0, "mean_absolute_difference_in_changes_between_members_as_percent_of_their_mean_size": 30.8}}}, {"quantity": "shift from free pyridine's N bonded to 2 C, in eV", "methods_and_checks": ["Plane-wave PAW DFT in VASP 6.6.1, as the difference of total energies with and without a core hole, corrected on a surface for the hole's periodic images. Each functional takes the same structure, which r²SCAN+rVV10 in our DFT code relaxed, mostly from a learned potential's proposal. Each element's binding energies are tied to one measured line, so the functionals' agreement on their size shows little, and it's their changes between members that test them. The runs have a frozen core, and on our test molecules r²SCAN's 2p shifts of Al, Si, P and S were on average 6 to 7% larger than all-electron PySCF's, by up to 0.6 eV, and some metals' were off by as large a share or more. A small shift whose initial- and final-state parts nearly cancel can be off by a larger one. A member with unlike atoms of an element gives the sort that its note names. Unless the quantity names an element, that atom can be of another element from one member to the next, as the one that binds comes first. Outside metals each face has its own zero, its vacuum level, so a change of binding energy between faces includes that of their potentials, and spectra wouldn't show it as it stands. Members can differ in their site and coverage, and their own records have the known errors."], "members": [{"member": "Ir(111), with a quarter layer of O in fcc hollows (2×2)", "note": "1s of N in C5H4N, bonded to 2 C, and to Ir of the surface; counted from free pyridine's N bonded to 2 C; its sort is unchecked against measurements", "r²SCAN": -0.04, "RPBE": -0.16, "PBEsol": 0.05}, {"member": "Pt(111), with a quarter layer of O in fcc hollows (2×2)", "note": "1s of N in C5H4N, bonded to 2 C, and to Pt of the surface; counted from free pyridine's N bonded to 2 C; its sort is unchecked against measurements", "r²SCAN": -0.02, "RPBE": -0.22, "PBEsol": 0.0}], "agreement": {"margin": 0.1, "all methods": {"on_each_member's_sign": {"agree": 0, "disagree": 0, "too_close_to_tell": 2}, "on_each_pair's_order": {"agree": 0, "disagree": 0, "too_close_to_tell": 1}}, "RPBE against r²SCAN": {"on_each_member's_sign": {"agree": 0, "disagree": 0, "too_close_to_tell": 2}, "on_each_pair's_order": {"agree": 0, "disagree": 0, "too_close_to_tell": 1}, "mean_difference": -0.16, "mean_absolute_difference_as_percent_of_the_mean_size": null, "mean_absolute_difference_in_changes_between_members_as_percent_of_their_mean_size": null}, "PBEsol against r²SCAN": {"on_each_member's_sign": {"agree": 0, "disagree": 0, "too_close_to_tell": 2}, "on_each_pair's_order": {"agree": 0, "disagree": 0, "too_close_to_tell": 1}, "mean_difference": 0.055, "mean_absolute_difference_as_percent_of_the_mean_size": null, "mean_absolute_difference_in_changes_between_members_as_percent_of_their_mean_size": null}}}, {"quantity": "C 1s binding energy from the Fermi level, in eV", "methods_and_checks": ["Plane-wave PAW DFT in VASP 6.6.1, as the difference of total energies with and without a core hole, corrected on a surface for the hole's periodic images. Each functional takes the same structure, which r²SCAN+rVV10 in our DFT code relaxed, mostly from a learned potential's proposal. Each element's binding energies are tied to one measured line, so the functionals' agreement on their size shows little, and it's their changes between members that test them. The runs have a frozen core, and on our test molecules r²SCAN's 2p shifts of Al, Si, P and S were on average 6 to 7% larger than all-electron PySCF's, by up to 0.6 eV, and some metals' were off by as large a share or more. A small shift whose initial- and final-state parts nearly cancel can be off by a larger one. A member with unlike atoms of an element gives the sort that its note names. Unless the quantity names an element, that atom can be of another element from one member to the next, as the one that binds comes first. Outside metals each face has its own zero, its vacuum level, so a change of binding energy between faces includes that of their potentials, and spectra wouldn't show it as it stands. Members can differ in their site and coverage, and their own records have the known errors."], "members": [{"member": "Ir(111), with a quarter layer of O in fcc hollows (2×2)", "note": "1s of C in C5H4N, bonded to N and C, and to O of the surface; its sort is unchecked against measurements", "r²SCAN": 286.35, "RPBE": 286.25, "PBEsol": 286.36}, {"member": "Pt(111), with a quarter layer of O in fcc hollows (2×2)", "note": "1s of C in C5H4N, bonded to N and C, and to O of the surface; its sort is unchecked against measurements", "r²SCAN": 286.34, "RPBE": 286.22, "PBEsol": 286.31}], "agreement": {"margin": 0.1, "all methods": {"on_each_member's_sign": {"agree": 2, "disagree": 0}, "on_each_pair's_order": {"agree": 0, "disagree": 0, "too_close_to_tell": 1}}, "RPBE against r²SCAN": {"on_each_member's_sign": {"agree": 2, "disagree": 0}, "on_each_pair's_order": {"agree": 0, "disagree": 0, "too_close_to_tell": 1}, "mean_difference": -0.11, "mean_absolute_difference_as_percent_of_the_mean_size": 0.0, "mean_absolute_difference_in_changes_between_members_as_percent_of_their_mean_size": null}, "PBEsol against r²SCAN": {"on_each_member's_sign": {"agree": 2, "disagree": 0}, "on_each_pair's_order": {"agree": 0, "disagree": 0, "too_close_to_tell": 1}, "mean_difference": -0.01, "mean_absolute_difference_as_percent_of_the_mean_size": 0.0, "mean_absolute_difference_in_changes_between_members_as_percent_of_their_mean_size": null}}}, {"quantity": "shift from free pyridine's C bonded to H, N and C, in eV", "methods_and_checks": ["Plane-wave PAW DFT in VASP 6.6.1, as the difference of total energies with and without a core hole, corrected on a surface for the hole's periodic images. Each functional takes the same structure, which r²SCAN+rVV10 in our DFT code relaxed, mostly from a learned potential's proposal. Each element's binding energies are tied to one measured line, so the functionals' agreement on their size shows little, and it's their changes between members that test them. The runs have a frozen core, and on our test molecules r²SCAN's 2p shifts of Al, Si, P and S were on average 6 to 7% larger than all-electron PySCF's, by up to 0.6 eV, and some metals' were off by as large a share or more. A small shift whose initial- and final-state parts nearly cancel can be off by a larger one. A member with unlike atoms of an element gives the sort that its note names. Unless the quantity names an element, that atom can be of another element from one member to the next, as the one that binds comes first. Outside metals each face has its own zero, its vacuum level, so a change of binding energy between faces includes that of their potentials, and spectra wouldn't show it as it stands. Members can differ in their site and coverage, and their own records have the known errors."], "members": [{"member": "Ir(111), with a quarter layer of O in fcc hollows (2×2)", "note": "1s of C in C5H4N, bonded to N and C, and to O of the surface; counted from free pyridine's C bonded to H, N and C; its sort is unchecked against measurements", "r²SCAN": 0.72, "RPBE": 0.51, "PBEsol": 0.7}, {"member": "Pt(111), with a quarter layer of O in fcc hollows (2×2)", "note": "1s of C in C5H4N, bonded to N and C, and to O of the surface; counted from free pyridine's C bonded to H, N and C; its sort is unchecked against measurements", "r²SCAN": 0.87, "RPBE": 0.57, "PBEsol": 0.77}], "agreement": {"margin": 0.1, "all methods": {"on_each_member's_sign": {"agree": 2, "disagree": 0}, "on_each_pair's_order": {"agree": 0, "disagree": 0, "too_close_to_tell": 1}}, "RPBE against r²SCAN": {"on_each_member's_sign": {"agree": 2, "disagree": 0}, "on_each_pair's_order": {"agree": 0, "disagree": 0, "too_close_to_tell": 1}, "mean_difference": -0.255, "mean_absolute_difference_as_percent_of_the_mean_size": 32.1, "mean_absolute_difference_in_changes_between_members_as_percent_of_their_mean_size": 60.0}, "PBEsol against r²SCAN": {"on_each_member's_sign": {"agree": 2, "disagree": 0}, "on_each_pair's_order": {"agree": 0, "disagree": 0, "too_close_to_tell": 1}, "mean_difference": -0.06, "mean_absolute_difference_as_percent_of_the_mean_size": 7.5, "mean_absolute_difference_in_changes_between_members_as_percent_of_their_mean_size": 53.3}}}, {"quantity": "shift from free pyridine's C bonded to H and 2 C, in eV", "methods_and_checks": ["Plane-wave PAW DFT in VASP 6.6.1, as the difference of total energies with and without a core hole, corrected on a surface for the hole's periodic images. Each functional takes the same structure, which r²SCAN+rVV10 in our DFT code relaxed, mostly from a learned potential's proposal. Each element's binding energies are tied to one measured line, so the functionals' agreement on their size shows little, and it's their changes between members that test them. The runs have a frozen core, and on our test molecules r²SCAN's 2p shifts of Al, Si, P and S were on average 6 to 7% larger than all-electron PySCF's, by up to 0.6 eV, and some metals' were off by as large a share or more. A small shift whose initial- and final-state parts nearly cancel can be off by a larger one. A member with unlike atoms of an element gives the sort that its note names. Unless the quantity names an element, that atom can be of another element from one member to the next, as the one that binds comes first. Outside metals each face has its own zero, its vacuum level, so a change of binding energy between faces includes that of their potentials, and spectra wouldn't show it as it stands. Members can differ in their site and coverage, and their own records have the known errors."], "members": [{"member": "Ir(111), with a quarter layer of O in fcc hollows (2×2)", "note": "1s of C in C5H4N, bonded to H and 2 C; counted from free pyridine's C bonded to H and 2 C (the mean of 2 such atoms, at 290.70 eV in r²SCAN); its sort is unchecked against measurements. Of its like atoms that share a line, only the one with the hole gives the shift. They differ in the gas, so a step to another member can include a change of atom.", "r²SCAN": -1.1, "RPBE": -1.22, "PBEsol": -1.08}, {"member": "Pt(111), with a quarter layer of O in fcc hollows (2×2)", "note": "1s of C in C5H4N, bonded to H and 2 C; the mean of 2 at -0.99 and 1 at -0.83 in r²SCAN; counted from free pyridine's C bonded to H and 2 C (the mean of 2 such atoms, at 290.70 eV in r²SCAN) and free pyridine's C bonded to H and 2 C (the one at 291.01 eV in r²SCAN, 1.39 and 1.39 Å from its heavy neighbours); its sort is unchecked against measurements", "r²SCAN": -0.94, "RPBE": -1.15, "PBEsol": -1.01}], "agreement": {"margin": 0.1, "all methods": {"on_each_member's_sign": {"agree": 2, "disagree": 0}, "on_each_pair's_order": {"agree": 0, "disagree": 0, "too_close_to_tell": 1}}, "RPBE against r²SCAN": {"on_each_member's_sign": {"agree": 2, "disagree": 0}, "on_each_pair's_order": {"agree": 0, "disagree": 0, "too_close_to_tell": 1}, "mean_difference": -0.165, "mean_absolute_difference_as_percent_of_the_mean_size": 16.2, "mean_absolute_difference_in_changes_between_members_as_percent_of_their_mean_size": 56.2}, "PBEsol against r²SCAN": {"on_each_member's_sign": {"agree": 2, "disagree": 0}, "on_each_pair's_order": {"agree": 0, "disagree": 0, "too_close_to_tell": 1}, "mean_difference": -0.025, "mean_absolute_difference_as_percent_of_the_mean_size": 4.4, "mean_absolute_difference_in_changes_between_members_as_percent_of_their_mean_size": 56.2}}}, {"quantity": "shift from the substrate's own line, of a surface atom that the species has changed, in eV", "methods_and_checks": ["Plane-wave PAW DFT in VASP 6.6.1, as the difference of total energies with and without a core hole, corrected on a surface for the hole's periodic images. Each functional takes the same structure, which r²SCAN+rVV10 in our DFT code relaxed, mostly from a learned potential's proposal. Each element's binding energies are tied to one measured line, so the functionals' agreement on their size shows little, and it's their changes between members that test them. The runs have a frozen core, and on our test molecules r²SCAN's 2p shifts of Al, Si, P and S were on average 6 to 7% larger than all-electron PySCF's, by up to 0.6 eV, and some metals' were off by as large a share or more. A small shift whose initial- and final-state parts nearly cancel can be off by a larger one. A member with unlike atoms of an element gives the sort that its note names. Unless the quantity names an element, that atom can be of another element from one member to the next, as the one that binds comes first. Outside metals each face has its own zero, its vacuum level, so a change of binding energy between faces includes that of their potentials, and spectra wouldn't show it as it stands. Members can differ in their site and coverage, and their own records have the known errors."], "members": [{"member": "Ir(111), with a quarter layer of O in fcc hollows (2×2)", "note": "4f7/2 of surface Ir bonded to 9 Ir, and to N of the species; its sort is unchecked against measurements", "r²SCAN": -0.22, "RPBE": -0.22, "PBEsol": -0.21}, {"member": "Pt(111), with a quarter layer of O in fcc hollows (2×2)", "note": "4f7/2 of surface Pt bonded to 9 Pt, and to N of the species; its sort is unchecked against measurements", "r²SCAN": 0.26, "RPBE": 0.19, "PBEsol": 0.19}], "agreement": {"margin": 0.1, "all methods": {"on_each_member's_sign": {"agree": 2, "disagree": 0}, "on_each_pair's_order": {"agree": 1, "disagree": 0}}, "RPBE against r²SCAN": {"on_each_member's_sign": {"agree": 2, "disagree": 0}, "on_each_pair's_order": {"agree": 1, "disagree": 0}, "mean_difference": -0.035, "mean_absolute_difference_as_percent_of_the_mean_size": 14.6, "mean_absolute_difference_in_changes_between_members_as_percent_of_their_mean_size": 14.6}, "PBEsol against r²SCAN": {"on_each_member's_sign": {"agree": 2, "disagree": 0}, "on_each_pair's_order": {"agree": 1, "disagree": 0}, "mean_difference": -0.03, "mean_absolute_difference_as_percent_of_the_mean_size": 16.7, "mean_absolute_difference_in_changes_between_members_as_percent_of_their_mean_size": 16.7}}}]}